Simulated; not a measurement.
{"formula": "LiNb(PO4)2", "space_group": "C2/m", "property": "spin–orbit splittings at the band edges", "method": {"name": "r²SCAN with spin–orbit coupling", "program": "dft", "known_error": "In our tests on 11 semiconductors with no atom heavier than tellurium, r²SCAN's split-off energies were typically 5% under the measured ones (in Carrier and Wei, arXiv:cond-mat/0403409), while its gaps are usually too narrow, and its spin splittings have had only one test against measurement (Sakano et al., arXiv:1205.3005)."}, "notes": ["The bands, and so the gap, were made self-consistent with spin–orbit coupling, with no atom moved.", "The crystal has an inversion, which with time reversal keeps every level twofold, so no band's spins are split.", "Coordinates of k are in the reciprocal axes of the conventional cell.", "The remaining notes are on the crystal's structure and ground state.", "In a wide-gap oxide of Ti, V, Nb, Ta, Mo or W, the gap in r²SCAN is typically 0 to 15% below the measured edge of absorption, by our tests."], "structure": {"cell": {"a": 8.688, "b": 5.276, "c": 9.185, "beta": 107.2}, "sites": [["Li", "2a", 0, 0, 0], ["Nb", "2c", 0, 0, 0.5], ["P", "4i", 0.2879, 0, 0.3099], ["O", "4i", 0.1864, 0, 0.4242], ["O", "4i", 0.1862, 0, 0.1492], ["O", "8j", 0.1008, 0.2647, 0.6501]], "relaxed_in": "r²SCAN", "starting_structure": "a calculated one from the Alexandria database"}, "values": {"r²SCAN_gap_without_the_coupling_eV": 3.31, "r²SCAN_gap_with_the_coupling_eV": 3.3, "valence_top_at": "near k = (0.94, 0.01, 0.04)", "conduction_bottom_at": "Γ", "valence_spin_splitting_meV": 0, "valence_spin_splitting_coefficient_α_eV_Å": 0, "conduction_spin_splitting_meV": 0, "conduction_spin_splitting_coefficient_α_eV_Å": 0}, "ground_state": {"method": "r²SCAN", "program": "dft", "energy_above_hull_meV_per_atom": 46, "magnetic_order": "none"}, "notes_on_the_results": {"notes": ["Without the coupling, neither edge is a threefold level that lies clear of the other bands, so no split-off energy is given."]}, "run_times": {"this_property": ["r²SCAN+SOC single point with band energies (12 atoms, 63 k-points, with a search for the band edges over many further k-points): 25 s on 16 vCPUs (Intel Xeon)."]}}